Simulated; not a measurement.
{"formula": "Na3CrCl6", "space_group": "P-31c", "property": "dielectric response", "method": {"name": "r²SCAN+U (U = 1 eV on Cr) finite displacements for the vibrations and the Born charges, by forces and Berry phases, and HSE06 perturbation theory for the electronic permittivity, at 0 K, in its magnetic order", "program": "dft", "known_error": "In our tests of this method on magnetic insulators in which HSE06 gave a value, most of them with a U, the electronic permittivity was typically 5% from the measured one (12 crystals, whose mean errors reached 10%), and the static one typically 7% (15, many measured at room temperature, whose mean errors reached 21%)."}, "notes": ["Perturbation theory here doesn't take r²SCAN with spin, so the electronic permittivity is HSE06's, on the same structure.", "The indices and the reflectance, at normal incidence, hold well below the gap and above the vibrations, and the polarisability is by Clausius and Mossotti's relation. A single permittivity is a mean over directions, and the single index and the reflectance follow from the mean electronic permittivity. The principal indices are listed lowest first, and the birefringence is their spread.", "Tensors have x along a and y in the plane of a and b, and a Born tensor is that of the atom at its site's listed position, with a row for each direction of the field. An element's sites are numbered in the structure's order.", "The listed frequencies are harmonic, at Γ and transverse, with each degenerate set given once. Stability away from Γ wasn't calculated.", "The remaining notes are on the crystal's structure and ground state.", "In our tests on five chlorides and bromides, the gap in r²SCAN with a U was up to 1.5 eV too narrow.", "r²SCAN+U can choose the wrong magnetic order, or give one to a crystal that really has none."], "caution": "The crystal's structure or ground state is in some doubt; see the notes after the results.", "structure": {"cell": {"a": 6.801, "c": 12.055}, "sites": [["Na", "2a", 0, 0, 0.25], ["Na", "4f", "1/3", "2/3", 0.5408], ["Cr", "2c", "1/3", "2/3", 0.25], ["Cl", "12i", 0.0562, 0.379, 0.1344]], "relaxed_in": "r²SCAN+U (U = 1 eV on Cr)", "starting_structure": "a calculated one from the Materials Project"}, "values": {"static_permittivity": 5.21, "electronic_permittivity": 2.67, "ionic_permittivity": 2.54, "refractive_index": 1.63, "principal_refractive_indices": [1.629, 1.629, 1.646], "birefringence": 0.017, "reflectance_below_the_gap": 0.058, "electronic_polarisability_Å3_per_formula_unit": 20.6, "static_permittivity_tensor": [[4.88, 0, 0], [0, 4.88, 0], [0, 0, 5.88]], "electronic_permittivity_tensor": [[2.65, 0, 0], [0, 2.65, 0], [0, 0, 2.71]], "born_charges_e": [{"site": "Na1", "mean": 1.08, "tensor": [[1.25, 0, 0], [0, 1.25, 0], [0, 0, 0.74]]}, {"site": "Na2", "mean": 1.15, "tensor": [[1.06, 0.11, 0], [-0.11, 1.06, 0], [0, 0, 1.33]]}, {"site": "Cr", "mean": 2.44, "tensor": [[2.41, 0, 0], [0, 2.41, 0], [0, 0, 2.49]]}, {"site": "Cl", "mean": -0.97, "tensor": [[-0.8, -0.3, -0.29], [-0.33, -1.12, -0.35], [-0.32, -0.34, -0.98]]}], "infrared_active_frequencies_cm-1": [64, 66, 136, 138, 141, 145, 171, 172, 179, 209, 215, 235, 308, 319], "permittivity_that_each_adds": [0.17, 0.31, 0.17, 0.0, 0.04, 0.05, 0.56, 0.6, 0.02, 0.01, 0.05, 0.02, 0.39, 0.15], "other_optical_frequencies_cm-1": [44, 51, 92, 94, 112, 127, 134, 135, 138, 152, 159, 160, 161, 177, 181, 199, 211, 221, 223, 234, 284, 286, 308, 350], "highest_polar_longitudinal_frequency_cm-1": 350}, "ground_state": {"method": "r²SCAN+U", "program": "dft", "energy_above_hull_meV_per_atom": 2, "magnetic_order": "ferromagnetic", "kind_of_order_is_decided_in_this_method": false}, "notes_on_the_results": {"notes": ["Of the 2.54 that the ions add to the mean permittivity, 0.60 comes from the vibration at 172 cm⁻¹ (kinetic energy 65% Na and 33% Cl), 0.56 from that at 171 cm⁻¹ (67% Na and 31% Cl) and 0.39 from that at 308 cm⁻¹ (64% Cr and 36% Cl). The lowest vibration that adds 0.1 or more is at 64 cm⁻¹ (79% Cl and 21% Na), and adds 0.17. The polar vibrations' mean frequency, weighted by what each adds and taken over inverse squares, is 121 cm⁻¹.", "The lowest optical vibration's kinetic energy is 77% Cl and 13% Na, and the highest one's 60% Cr and 37% Cl.", "The structure's symmetry forbids piezoelectricity.", "For comparison, the crystal was relaxed again and calculated wholly in PBEsol, with a U of 2.8 eV on Cr. Its volume there is 0.4% smaller. Its gap on the k-mesh is then 2.67 eV. That gives a mean electronic permittivity of 2.90 and a static one of 5.67, with the lowest vibration at 38 cm⁻¹. That relaxation, and any run in PBEsol with phonons or Berry phases, count in this record's times, but not in its values.", "The remaining notes are on the crystal's structure and ground state.", "The magnetic order is undecided, since the lowest states are too close to rank with confidence.", "The gap depends on the order: in r²SCAN+U and on the same k-points, another state, with opposed spins and no net moment, has a gap that is 0.05 eV wider."]}, "run_times": {"this_property": ["r²SCAN+U finite-difference Γ-point phonons with their ground state (20 atoms, 32 k-points, spin-polarised): 2.2 min on 16 vCPUs (AMD EPYC).", "r²SCAN+U single point with Berry-phase polarisation (20 atoms, 32 k-points, spin-polarised): 19 s on 4 vCPUs (AMD EPYC).", "r²SCAN+U single point with Berry-phase polarisation, 10 runs (20 atoms, 32 k-points, spin-polarised): 12 to 21 s each on 16 vCPUs (AMD EPYC), summing to 2.9 min.", "HSE06 single point (20 atoms, 12 k-points, spin-polarised): 30 s on 16 vCPUs (AMD EPYC).", "HSE06 DFPT permittivity and Born charges with their ground state (20 atoms, 12 k-points, further k-points of its own for the field's response, spin-polarised): 2.8 min on 32 vCPUs (AMD EPYC).", "PBEsol+U single point, 2 runs (20 atoms, spin-polarised): 15 s (32 k-points) and 28 s (96 k-points) on 4 vCPUs (AMD EPYC).", "PBEsol+U relaxation (20 atoms, 32 k-points, spin-polarised, 4 steps): 14 s on 16 vCPUs (AMD EPYC).", "PBEsol+U single point with band energies, 2 runs (20 atoms, 96 k-points, spin-polarised): 15 s (bands at 25 k-points) and 15 s (bands at 14 k-points) on 16 vCPUs (AMD EPYC).", "PBEsol+U DFPT Γ-point phonons, permittivity and Born charges with their ground state (20 atoms, 48 k-points, further k-points of its own for the field's response, spin-polarised): 1.8 min on 16 vCPUs (AMD EPYC).", "Together these used 3.7 vCPU-hours."]}}